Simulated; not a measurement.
{"formula": "Sr6BiSe4", "space_group": "Cmcm", "property": "electric field gradients and quadrupole couplings", "method": {"name": "r²SCAN+rVV10", "program": "dft", "known_error": "In our tests on 74 crystals, none a known magnet or with a U, 83 quadrupole couplings lay typically 10% from the measured ones, but small ones can be far off, and in four salts with nearly degenerate d orbitals Fe's Mössbauer splittings were mostly 1.6 to 3 times too large."}, "notes": ["The gradients are for atoms at rest. Vzz is the tensor's principal value of largest size. A coupling is the size of eQVzz/h, for the isotope's tabulated quadrupole moment Q (Stone, IAEA, INDC(NDS)-0833, 2021, and for Bi arXiv:2503.19488). A site's number counts its element's sites in the structure's order. The gradients are calculated with harder PAW data than usual, which can change the gradients at elements other than Bi by about a tenth.", "Spin–orbit coupling is left out, which can move the gradients at and beside Bi. In our tests it moved some heavy elements' by next to nothing, and Bi's in Bi₂Se₃ by over half.", "The gradients are those of the magnetic state, whose order, uneven filling of the orbitals or slight distortion can give a site a gradient or an asymmetry that the structure's symmetry forbids. Where it makes a site's atoms differ, the largest is given. An NQR line leaves out the hyperfine field of that order, which would split it.", "The remaining notes are on the crystal's structure and ground state.", "r²SCAN+rVV10 can give a metal moments that are too large, or that the real one lacks, and can choose the wrong order."], "caution": "Some of these results are doubtful; see the notes after them.", "structure": {"cell": {"a": 4.515, "b": 14.52, "c": 22.371}, "sites": [["Sr", "4a", 0, 0, 0], ["Sr", "4c", 0, 0.1673, 0.25], ["Sr", "8f", 0, 0.2713, 0.5861], ["Sr", "8f", 0, 0.4574, 0.1648], ["Bi", "4c", 0, 0.8381, 0.25], ["Se", "8f", 0, 0.0929, 0.122], ["Se", "8f", 0, 0.3624, 0.0419]], "relaxed_in": "r²SCAN+rVV10", "starting_structure": "a calculated one from the Alexandria database"}, "values": {"sites": {"Sr1": {"Vzz_1e21_V_per_m2": -2.71, "asymmetry": 0.3, "isotope": "87Sr", "quadrupole_coupling_size_MHz": 20.0, "highest_NQR_line_MHz": 3.3}, "Sr2": {"Vzz_1e21_V_per_m2": 1.25, "asymmetry": 0.44, "isotope": "87Sr", "quadrupole_coupling_size_MHz": 9.21, "highest_NQR_line_MHz": 1.51}, "Sr3": {"Vzz_1e21_V_per_m2": 3.84, "asymmetry": 0.34, "isotope": "87Sr", "quadrupole_coupling_size_MHz": 28.3, "highest_NQR_line_MHz": 4.68}, "Sr4": {"Vzz_1e21_V_per_m2": 1.91, "asymmetry": 0.86, "isotope": "87Sr", "quadrupole_coupling_size_MHz": 14.1, "highest_NQR_line_MHz": 2.19}, "Bi": {"Vzz_1e21_V_per_m2": -34.2, "asymmetry": 0.69, "Vzz_axis": "along a", "isotope": "209Bi", "quadrupole_coupling_size_MHz": 349, "highest_NQR_line_MHz": 55.8}, "Se1": {"Vzz_1e21_V_per_m2": -2.16, "asymmetry": 0.51}, "Se2": {"Vzz_1e21_V_per_m2": -1.51, "asymmetry": 0.5}}}, "ground_state": {"method": "r²SCAN+rVV10", "program": "dft", "energy_above_hull_meV_per_atom": 44, "magnetic_order": "ferromagnetic", "kind_of_order_is_decided_in_this_method": false}, "notes_on_the_results": {"notes": ["By Löwdin's projections, Bi's p orbital along the axis of Vzz holds 1.38 electrons, and the two across it 1.31 each on average. These counts move charge from anions to cations, so they compare only between sites with like neighbours, and to about 0.03 electron. In our tests an imbalance of under 0.2 electron followed the gradient poorly.", "At Sr1, Sr2, Sr3, Sr4, Se1 and Se2, a coarser mesh of k-points may change the gradient by up to a quarter, or by 0.04 × 10²¹ V/m² where it is small.", "Where the asymmetry is near 1, Vzz's sign and axis say little.", "The remaining notes are on the crystal's structure and ground state.", "The magnetic order is undecided, since a rougher run with opposed spins, which are slight within the atomic spheres, ended near or below parallel spins and wasn't followed up.", "The ground state's bands, in r²SCAN+rVV10, touch or overlap only slightly, and that functional can close a real gap."]}, "run_times": {"this_property": ["r²SCAN+rVV10 single point with electric field gradients (22 atoms, 300 k-points, spin-polarised, 800 eV cutoff): 9.2 min on 32 vCPUs (Intel Xeon).", "r²SCAN+rVV10 single point with electric field gradients (22 atoms, 160 k-points, spin-polarised, 800 eV cutoff): 3.9 min on 16 vCPUs (AMD EPYC).", "r²SCAN+rVV10 single point (22 atoms, 160 k-points, spin-polarised): 87 s on 16 vCPUs (AMD EPYC).", "Together these used 6.4 vCPU-hours."]}}